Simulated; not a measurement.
{"formula": "Sr5Ga6O14", "space_group": "P2_1/c", "property": "point defect", "of": {"defect": "Li on Sr's site", "site": ["Sr", "4e", 0.1593, 0.09, 0.469]}, "method": {"name": "HSE06 supercell at one k-point, with the atoms held where r²SCAN left them after a search in PBEsol, and corrected for its size", "program": "VASP 6.6.1, with our DFT code for the band gap and the permittivities, and pydefect 0.10.1 for the correction", "known_error": "Only two deep acceptors' levels were checked, which were 0.06 and 0.13 eV deeper than measured; it binds localised holes less deeply than our study in r²SCAN, by up to 2 eV in the widest gaps."}, "notes": ["The remaining notes are on the crystal's structure and ground state.", "The measured crystal that matches it was made under high pressure, and may be only metastable at normal pressure.", "The gap in r²SCAN is typically 20 to 30% too narrow, by our tests."], "caution": "Some of these results are doubtful; see the notes after them.", "structure": {"cell": {"a": 8.156, "b": 8.191, "c": 10.894, "beta": 92.33}, "sites": [["Sr", "2a", 0, 0, 0], ["Sr", "4e", 0.1593, 0.09, 0.469], ["Sr", "4e", 0.4083, 0.7477, 0.0026], ["Ga", "4e", 0.1043, 0.7287, 0.7394], ["Ga", "4e", 0.2688, 0.0862, 0.753], ["Ga", "4e", 0.3867, 0.0598, 0.2122], ["O", "4e", 0.1015, 0.1816, 0.8377], ["O", "4e", 0.1058, 0.7208, 0.9056], ["O", "4e", 0.1633, 0.5774, 0.1618], ["O", "4e", 0.228, 0.5819, 0.6515], ["O", "4e", 0.3369, 0.2381, 0.6387], ["O", "4e", 0.4133, 0.0586, 0.3771], ["O", "4e", 0.4243, 0.0104, 0.8654]], "relaxed_in": "r²SCAN", "starting_structure": "a measured one from the Crystallography Open Database"}, "values": {"host_band_gap_eV": 4.76, "stable_charges": [1, 0, -1], "further_charges_may_be_stable": true, "transition_levels": [{"charges": "+1/0", "above_valence_band_eV": 0.66, "below_conduction_band_eV": 4.1}, {"charges": "0/-1", "above_valence_band_eV": 0.72, "below_conduction_band_eV": 4.05}]}, "ground_state": {"method": "r²SCAN", "program": "our DFT code", "energy_above_hull_meV_per_atom": 4, "magnetic_order": "none"}, "notes_on_the_results": {"notes": ["Charges from +1 to −1 were calculated, in a supercell of 100 atoms whose images lie 11.6 Å apart. There, at one mean-value k-point, away from Γ, VASP relaxed ten defect structures with PBEsol, and then, with r²SCAN, the best at each charge that the defect held. A relaxation stops, often at its first step in the second functional, once it is predicted to gain under 4 meV more in the first or 8 meV in the second, and that gain is counted. One that runs out of steps may have up to 50 meV left. The size correction (after Kumagai and Oba) uses a static permittivity of 8.2 to 12.2 by axis. Of three sites it is on the one that is lowest at a charge of −1, by 1.15 and 1.41 eV in PBEsol. Its other charges were started only there, and on another site its levels may differ.", "VASP then ran HSE06 on three of the defect's structures and on the perfect cell, with the atoms held. Those are the states that were stable in r²SCAN or might become so, and the hybrid hasn't tested any other charge. The valence-band top is the perfect cell's highest level, moved by r²SCAN's step from its k-point to the true top, and the gap of 4.8 eV is HSE06's by our DFT code.", "As the Fermi level rises through the gap, the defect's charge goes from +1 to 0, then −1. (+1/0) lies 0.66 eV above the valence-band top and 4.10 eV below the conduction-band bottom. (0/−1) lies 0.72 eV above the valence-band top and 4.05 eV below the conduction-band bottom.", "Counting from the valence-band top, the study from r²SCAN's energies, in the same gap, has (0/−1) at 1.35 eV. That study's energy at a charge of 0 isn't plain r²SCAN's, whose self-interaction tends to spread a carrier. The trapped hole's energy is taken from its orbital, as calculated in the same structure without that carrier.", "At a charge of −1, it has 3 O at 1.85 to 2.04 Å, where Sr had 6 O at 2.35 to 2.82 Å (of which 3 O are now 2.86 to 3.55 Å away), and lies 0.9 Å off the site. At a charge of 0, with one unpaired electron and 80% of the atoms' spin on one O, it has 4 O at 1.93 to 2.62 Å, where Sr had 6 O at 2.35 to 2.82 Å (of which 2 O are now 3.08 to 3.47 Å away), and lies 0.7 Å off the site. At a charge of +1, it has 5 O at 1.93 to 2.42 Å, where Sr had 6 O at 2.35 to 2.82 Å (of which 1 O is now 3.50 Å away), and lies 0.8 Å off the site, and one O atom has moved 1.5 Å off its site.", "At a charge of +1, HSE06 leaves a force of 1.2 eV/Å, net of any in the perfect cell, on an atom, so that state might gain up to some tenths of an eV by relaxing. With self-interaction taken out, the study in r²SCAN traps a hole 1.35 eV from the valence-band top, at a charge of 0. Methods can differ by half an eV or more on such a carrier, even on one structure.", "Places off the site weren't searched at a charge of −1, and so small an ion may lie lower at one. This Li has no valence electron left to give once the defect's charge is −1, so at +1 the further holes are on the host's atoms, some of which may have formed a new bond. Only the nearest neighbours are listed, so longer bonds may be left out.", "No starting structure put a second hole into the first one's distortion, so a state with two may lie lower than any here, which would deepen its level or add one.", "The charge 0 is stable by only 0.03 eV, which is within this method's error, so it may not be stable at all. In the study in r²SCAN, the last hole at a charge of +1 is bound hardly more deeply, if at all, than one that traps itself in the perfect crystal, which gains 0.95 eV with its self-interaction avoided. So it may belong or pass to the host, and that charge may not be stable. HSE06 often makes so wide a gap too narrow, by a few tenths of an eV or, in the widest, by over 2 eV, so levels may lie further from one edge or both than is given, and one just inside the true gap may be missed."]}, "run_times": {"this_property": ["Our DFT code, r²SCAN single point (50 atoms, 18 k-points): 12 s on 16 vCPUs (AMD EPYC).", "Our DFT code, HSE06 single point with band energies (50 atoms, 8 k-points, bands at 1 k-point): 2.8 min on 32 vCPUs (AMD EPYC).", "Our DFT code, r²SCAN single point with band energies (50 atoms, 36 k-points, bands at 4 k-points): 19 s on 16 vCPUs (AMD EPYC).", "Our DFT code, r²SCAN DFPT Γ-point phonons, permittivity and Born charges with their ground state (50 atoms, 18 k-points, further k-points of its own for the field's response): 5.1 min on 16 vCPUs (AMD EPYC).", "pydefect, finite-size charge corrections, 21 runs: 2 to 5 s each on 4 vCPUs, summing to 56 s.", "Its runs, timed or not, include those on the perfect crystal, and the semilocal search for the defect's structures."]}}